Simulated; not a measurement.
{"material": "CuPd(110) on Pd₂Si(10−11) (Fe₂P structure)", "family": "metal films on silicides and a germanide", "design": {"metal": "CuPd(110)", "substrate": "Pd2Si(10-11)"}, "interface": "CuPd(110) on Pd₂Si(10−11) (Fe₂P structure)", "metal_structure": "caesium chloride", "model": "A clean film on a clean face, at 0 K. It is strained to a common cell with at least six of its atoms to a layer, and never to a smaller one or a multiple of that, even where the two lattices match, so it usually meets the face at many different sites. The work of adhesion is the work to part them, or twice the metal's surface energy if that is less. The contact angle follows from it by the Young–Dupré equation.", "method": "r²SCAN+rVV10 with PAW at 450 eV, in the DFT code. The learned potential PET-MAD searched for the face's reconstruction and the film's placing, and DFT relaxed the lowest that it found, with the ceramic's lower half held and the film's outer layers rigid. There is no dipole correction. Each material's crystal and surface energy, and an insulator's band edges, were calculated once beforehand, and aren't among this design's timed runs.", "check_against_measurements": {"summary": "No measurement of wetting was found for these crystals, so the values are unchecked. On insulating oxides and halides, the same method's changes were 0.73 J/m² off, against 0.84 for predicting none.", "properties": {}}, "warnings": ["The film is perfectly ordered, and none of its elements is let gather at a face. Its contact angle is only formal."], "work_of_adhesion_J_per_m2": 2.94, "work_to_part_J_per_m2": 2.94, "work_to_part_before_sides_relax_J_per_m2": 3.64, "work_to_part_by_PET_MAD_J_per_m2": 2.45, "given_back_as_sides_relax_J_per_m2": {"film": 0.39, "ceramic": 0.3}, "contact_angle_degrees": 59, "metal_surface_energy_J_per_m2": 1.95, "ceramic_surface_energy_mean_of_both_faces_J_per_m2": 1.93, "first_layer_above_highest_ceramic_atom_angstrom": 1.75, "first_layer_to_nearest_ceramic_atom": {"Cu–Pd": {"least_angstrom": 2.34, "mean_angstrom": 2.63, "film_atoms": 7, "film_atoms_near_the_least": 4, "near_means_within_angstrom": 0.35}, "Cu–Si": {"least_angstrom": 2.31, "mean_angstrom": 2.93, "film_atoms": 7, "film_atoms_near_the_least": 3, "near_means_within_angstrom": 0.35}, "Pd–Pd": {"least_angstrom": 2.54, "mean_angstrom": 2.78, "film_atoms": 7, "film_atoms_near_the_least": 4, "near_means_within_angstrom": 0.35}, "Pd–Si": {"least_angstrom": 2.27, "mean_angstrom": 2.75, "film_atoms": 7, "film_atoms_near_the_least": 5, "near_means_within_angstrom": 0.35}}, "in_the_top_angstrom_of_a_cell_of_the_bare_face": "2 Pd and 2 Si", "area_angstrom2": 85.1, "film_principal_strains": [0.0288, -0.0499], "angle_as_laid_between_film_shortest_in_plane_bond_and_face_shortest_repeat_degrees": 22.2, "k_mesh": [4, 2, 1], "crystals": ["Pd₂Si is indexed in P-62m, with a = 6.460 Å, c = 3.479 Å, as DFT relaxed it. It started from the Crystallography Open Database's entry 9017376, which PET-MAD relaxed first.", "CuPd is indexed in Pm-3m, with a = 2.966 Å, as DFT relaxed it. It started from the Crystallography Open Database's entry 9008813, which PET-MAD relaxed first."], "structure_relaxed_by_PET_MAD": {"cell_angstrom": [[-4.493, 5.801, 0.0], [-10.181, -5.801, 0.0], [0.0, 0.0, 27.351]], "elements": ["Pd", "Pd", "Pd", "Pd", "Pd", "Pd", "Si", "Si", "Pd", "Pd", "Si", "Si", "Si", "Si", "Pd", "Pd", "Pd", "Pd", "Pd", "Pd", "Pd", "Pd", "Pd", "Pd", "Si", "Si", "Pd", "Pd", "Si", "Si", "Si", "Si", "Pd", "Pd", "Pd", "Pd", "Pd", "Pd", "Pd", "Pd", "Pd", "Pd", "Si", "Si", "Pd", "Pd", "Si", "Si", "Si", "Si", "Pd", "Pd", "Pd", "Pd", "Pd", "Pd", "Pd", "Pd", "Pd", "Pd", "Pd", "Cu", "Cu", "Cu", "Cu", "Cu", "Cu", "Cu", "Pd", "Pd", "Pd", "Pd", "Pd", "Pd", "Pd", "Cu", "Cu", "Cu", "Cu", "Cu", "Cu", "Cu", "Pd", "Pd", "Pd", "Pd", "Pd", "Pd", "Pd", "Cu", "Cu", "Cu", "Cu", "Cu", "Cu", "Cu", "Pd", "Pd", "Pd", "Pd", "Pd", "Pd", "Pd", "Cu", "Cu", "Cu", "Cu", "Cu", "Cu", "Cu"], "positions_angstrom": [[-10.584, -0.358, 5.5], [-3.247, -0.358, 5.5], [-5.583, 1.277, 5.825], [-8.427, -4.524, 5.825], [-11.185, -4.386, 6.166], [-8.341, 1.415, 6.166], [-9.874, -2.426, 6.376], [-7.03, 3.374, 6.376], [-12.352, -1.913, 6.878], [-5.015, -1.913, 6.878], [-3.288, 1.673, 6.707], [-10.625, 1.673, 6.707], [-14.265, -0.186, 7.255], [-6.928, -0.186, 7.255], [-4.877, 3.381, 7.457], [-7.721, -2.42, 7.457], [-9.458, -0.333, 8.05], [-2.121, -0.333, 8.05], [-4.834, 0.491, 8.306], [-12.172, 0.491, 8.306], [-10.018, -3.676, 8.591], [-7.174, 2.124, 8.591], [-2.618, 2.236, 9.062], [-9.955, 2.236, 9.062], [-11.46, -1.576, 9.264], [-4.123, -1.576, 9.264], [-3.925, 4.681, 9.677], [-6.714, -1.136, 9.775], [-4.971, 2.46, 9.777], [-7.802, -3.323, 9.79], [-1.329, 0.546, 10.271], [-8.647, 0.548, 10.276], [-9.461, -1.715, 10.651], [-6.636, 4.104, 10.64], [-3.84, 0.518, 10.912], [-11.098, 0.548, 10.961], [-6.562, 1.295, 11.123], [-9.368, -4.579, 11.098], [-11.699, -3.23, 11.741], [-8.943, 2.621, 11.778], [-4.274, 3.11, 12.086], [-7.227, -2.78, 12.237], [-12.824, -1.01, 11.791], [-5.791, -0.869, 12.136], [-8.214, -0.172, 12.832], [-0.999, -0.17, 12.891], [-9.479, -3.028, 13.095], [-6.578, 3.118, 12.956], [-2.93, 1.394, 13.316], [-10.32, 1.318, 13.282], [-10.805, -1.082, 13.251], [-3.64, -0.946, 13.198], [-5.509, 1.054, 13.556], [-8.433, -5.206, 13.492], [-11.871, 5.734, 15.474], [-10.142, 0.72, 15.491], [-12.852, 1.638, 15.772], [-18.312, 3.015, 14.939], [-15.57, 2.184, 14.786], [-16.585, -1.969, 15.253], [-9.272, 4.764, 15.56], [-8.356, 2.305, 14.523], [-11.104, 3.207, 14.908], [-13.738, 4.016, 15.295], [-14.628, -0.263, 15.398], [-12.062, -1.028, 15.489], [-17.422, 0.49, 15.483], [-20.107, 1.503, 15.878], [-6.938, 2.09, 17.657], [-9.604, 2.84, 17.455], [-12.297, 3.689, 17.521], [-13.308, -0.482, 17.637], [-15.056, 4.504, 17.586], [-15.986, 0.295, 17.579], [-18.652, 1.161, 17.733], [-13.196, 6.159, 17.625], [-11.401, 1.17, 17.71], [-14.302, 2.102, 17.64], [-15.101, -2.199, 17.428], [-16.875, 2.826, 17.253], [-17.89, -1.298, 17.555], [-10.48, 5.421, 17.658], [-11.862, 5.624, 19.753], [-10.107, 0.652, 19.753], [-12.845, 1.481, 19.753], [-18.322, 3.138, 19.753], [-15.583, 2.31, 19.753], [-16.567, -1.834, 19.753], [-9.124, 4.796, 19.753], [-8.246, 2.31, 19.753], [-10.984, 3.138, 19.753], [-13.722, 3.967, 19.753], [-14.706, -0.176, 19.753], [-11.968, -1.005, 19.753], [-17.444, 0.652, 19.753], [-20.182, 1.481, 19.753], [-6.877, 1.895, 21.85], [-9.615, 2.724, 21.85], [-12.354, 3.553, 21.85], [-13.337, -0.591, 21.85], [-15.092, 4.381, 21.85], [-16.075, 0.238, 21.85], [-18.813, 1.067, 21.85], [-13.231, 6.039, 21.85], [-11.476, 1.067, 21.85], [-14.214, 1.895, 21.85], [-15.197, -2.248, 21.85], [-16.952, 2.724, 21.85], [-17.936, -1.419, 21.85], [-10.493, 5.21, 21.85]]}, "structure_relaxed_by_DFT": {"cell_angstrom": [[-4.493, 5.801, 0.0], [-10.181, -5.801, 0.0], [0.0, 0.0, 27.351]], "elements": ["Pd", "Pd", "Pd", "Pd", "Pd", "Pd", "Si", "Si", "Pd", "Pd", "Si", "Si", "Si", "Si", "Pd", "Pd", "Pd", "Pd", "Pd", "Pd", "Pd", "Pd", "Pd", "Pd", "Si", "Si", "Pd", "Pd", "Si", "Si", "Si", "Si", "Pd", "Pd", "Pd", "Pd", "Pd", "Pd", "Pd", "Pd", "Pd", "Pd", "Si", "Si", "Pd", "Pd", "Si", "Si", "Si", "Si", "Pd", "Pd", "Pd", "Pd", "Pd", "Pd", "Pd", "Pd", "Pd", "Pd", "Pd", "Cu", "Cu", "Cu", "Cu", "Cu", "Cu", "Cu", "Pd", "Pd", "Pd", "Pd", "Pd", "Pd", "Pd", "Cu", "Cu", "Cu", "Cu", "Cu", "Cu", "Cu", "Pd", "Pd", "Pd", "Pd", "Pd", "Pd", "Pd", "Cu", "Cu", "Cu", "Cu", "Cu", "Cu", "Cu", "Pd", "Pd", "Pd", "Pd", "Pd", "Pd", "Pd", "Cu", "Cu", "Cu", "Cu", "Cu", "Cu", "Cu"], "positions_angstrom": [[-10.584, -0.358, 5.5], [-3.247, -0.358, 5.5], [-5.583, 1.277, 5.825], [-8.427, -4.524, 5.825], [-11.185, -4.386, 6.166], [-8.341, 1.415, 6.166], [-9.874, -2.426, 6.376], [-7.03, 3.374, 6.376], [-12.352, -1.913, 6.878], [-5.015, -1.913, 6.878], [-3.288, 1.673, 6.707], [-10.625, 1.673, 6.707], [-14.265, -0.186, 7.255], [-6.928, -0.186, 7.255], [-4.877, 3.381, 7.457], [-7.721, -2.42, 7.457], [-9.458, -0.333, 8.05], [-2.121, -0.333, 8.05], [-4.834, 0.491, 8.306], [-12.172, 0.491, 8.306], [-10.018, -3.676, 8.591], [-7.174, 2.124, 8.591], [-2.618, 2.236, 9.062], [-9.955, 2.236, 9.062], [-11.46, -1.576, 9.264], [-4.123, -1.576, 9.264], [-3.953, 4.714, 9.652], [-6.708, -1.142, 9.773], [-4.963, 2.479, 9.743], [-7.801, -3.323, 9.773], [-1.289, 0.54, 10.253], [-8.598, 0.544, 10.22], [-9.437, -1.712, 10.57], [-6.622, 4.106, 10.622], [-3.798, 0.534, 10.912], [-11.032, 0.539, 10.967], [-6.5, 1.292, 11.082], [-9.312, -4.567, 11.121], [-11.663, -3.283, 11.721], [-8.901, 2.596, 11.73], [-4.259, 3.152, 12.054], [-7.234, -2.822, 12.233], [-12.679, -1.116, 11.589], [-5.744, -0.928, 12.07], [-8.14, -0.181, 12.675], [-1.002, -0.108, 12.853], [-9.409, -3.326, 13.292], [-6.574, 3.026, 12.942], [-2.936, 1.419, 13.254], [-10.261, 1.27, 13.198], [-10.593, -1.243, 13.182], [-3.579, -1.001, 13.132], [-5.402, 0.991, 13.463], [-8.286, -5.511, 13.39], [-11.935, 5.721, 15.298], [-10.232, 0.673, 15.384], [-12.962, 1.671, 15.515], [-18.384, 3.019, 14.907], [-15.691, 2.161, 14.815], [-16.609, -1.922, 15.187], [-9.345, 4.78, 15.426], [-8.43, 2.338, 14.552], [-11.108, 3.17, 14.858], [-13.821, 4.031, 15.319], [-14.638, -0.276, 15.251], [-12.058, -1.124, 15.38], [-17.547, 0.497, 15.372], [-20.236, 1.533, 15.733], [-7.03, 2.083, 17.504], [-9.678, 2.804, 17.267], [-12.364, 3.656, 17.394], [-13.373, -0.496, 17.452], [-15.132, 4.498, 17.475], [-16.059, 0.271, 17.384], [-18.743, 1.148, 17.552], [-13.253, 6.12, 17.452], [-11.515, 1.172, 17.518], [-14.36, 2.062, 17.464], [-15.174, -2.215, 17.328], [-16.943, 2.807, 17.214], [-17.98, -1.315, 17.421], [-10.565, 5.393, 17.492], [-11.912, 5.688, 19.574], [-10.156, 0.716, 19.574], [-12.895, 1.544, 19.574], [-18.371, 3.202, 19.574], [-15.633, 2.373, 19.574], [-16.616, -1.77, 19.574], [-9.173, 4.859, 19.574], [-8.296, 2.373, 19.574], [-11.034, 3.202, 19.574], [-13.772, 4.03, 19.574], [-14.756, -0.113, 19.574], [-12.017, -0.942, 19.574], [-17.494, 0.716, 19.574], [-20.232, 1.544, 19.574], [-6.927, 1.959, 21.671], [-9.665, 2.787, 21.671], [-12.403, 3.616, 21.671], [-13.386, -0.527, 21.671], [-15.141, 4.445, 21.671], [-16.125, 0.302, 21.671], [-18.863, 1.13, 21.671], [-13.281, 6.102, 21.671], [-11.526, 1.13, 21.671], [-14.264, 1.959, 21.671], [-15.247, -2.184, 21.671], [-17.002, 2.787, 21.671], [-17.985, -1.356, 21.671], [-10.542, 5.273, 21.671]]}, "run_times": ["search of a film's placings with PET-MAD (110 atoms): 65 s on 16 vCPUs (AMD EPYC).", "r²SCAN+rVV10 relaxation of a slab, 5 runs (54 to 110 atoms): 45 to 489 s each on 16 vCPUs (AMD EPYC, Intel Xeon)."]}